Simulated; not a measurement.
{"formula": "TiV2Fe3", "space_group": "P4/mmm", "property": "orbital make-up of the electronic states", "method": {"name": "r²SCAN, with Löwdin's projections of the states", "program": "our DFT code", "known_error": "In our tests on 61 crystals, our DFT code and VASP agreed within 0.05 eV on a centre and 1 point on a share nine times in ten, but another choice of orbitals often changes a share by 10 to 60% of itself, and typically moves a centre by 0.1 eV, or by 0.3 for an early metal's d and 0.7 for a metal's p."}, "notes": ["Our DFT code projects the states on free atoms' orbitals, made orthogonal by Löwdin's method, and our own script averages over energy, so counts and shares are approximate.", "A shell's centre is the mean energy of the middle 80% of its filled states, over all its element's atoms, and its marks are the means around their 10% and 90% points. Its count includes its share of the bonds, so a formally empty shell has one too.", "Energies are from the Fermi level, and states are counted down to −12 eV, or −17 for Ti 3d and V 3d. A shell may have gaps between its marks, so its centre is a mean and needn't be a level. Weight in a distant band can pull a mark far out, and the centre too.", "Densities of states are of both spins, and are converged to about 5%, except beside narrow peaks and in dips. Those at the Fermi level are averaged over about 0.1 eV, so beside a steep edge they take in its tail.", "The rest of the states lies in shells that aren't named, such as most elements' outer s, or in no orbital, as between the atoms. Most metals' empty p shells aren't projected on, so their neighbours' counts and shares take in part of that weight.", "The remaining notes are on the crystal's structure and ground state.", "r²SCAN puts the magnetic metals Cr, Fe and Co too low in energy beside many of their compounds, so one that has been made can seem unstable, most of all where that element is among its competing phases.", "r²SCAN can give a metal moments that are too large, or that the real one lacks, and can choose the wrong order."], "values": {"filled_shells": {"Ti 3d": {"electrons_per_atom": 2.9, "centre_eV": -2.1, "lower_mark_eV": -4.0, "upper_mark_eV": -0.6}, "V 3d": {"electrons_per_atom": 3.9, "centre_eV": -2.41, "lower_mark_eV": -4.2, "upper_mark_eV": -0.8}, "Fe 3d": {"electrons_per_atom": 6.8, "centre_eV": -2.78, "lower_mark_eV": -4.2, "upper_mark_eV": -1.0}}, "states_at_the_fermi_level_per_eV_per_atom": 0.71, "mean_states_per_eV_per_atom_in_ranges_from_the_fermi_level": {"−1.5 to 0 eV": 0.86, "−0.3 to 0 eV": 0.63, "0 to 0.3 eV": 0.72, "0 to 1.5 eV": 1.28}, "shares_at_the_fermi_level_percent": {"Fe 3d": 43, "V 3d": 31, "Ti 3d": 12, "the rest": 14}, "states_at_the_fermi_level_per_eV_per_atom_of_its_element": {"Ti 3d": 0.51, "V 3d": 0.65, "Fe 3d": 0.61}}, "structure": {"cell": {"a": 2.956, "c": 8.93}, "sites": [["Ti", "1a", 0, 0, 0], ["V", "2g", 0, 0, 0.3347], ["Fe", "1d", 0.5, 0.5, 0.5], ["Fe", "2h", 0.5, 0.5, 0.1765]], "relaxed_in": "r²SCAN", "starting_structure": "a calculated one from the Alexandria database"}, "ground_state": {"method": "r²SCAN", "program": "our DFT code", "energy_above_hull_meV_per_atom": 38, "magnetic_order": "ferrimagnetic"}, "notes_on_the_results": {"notes": ["Within 1.5 eV of the Fermi level the density of states, per eV and atom and averaged over about 0.1 eV, is highest (1.76) at the upper end of that range. Within 1.5 eV of the Fermi level it is lowest (0.52) at −0.40 eV."]}, "run_times": {"this_property": ["Our DFT code, r²SCAN single point with density of states (6 atoms, 576 k-points, 3,872-point k-mesh for the density of states, spin-polarised): 26 s on 16 vCPUs (AMD EPYC)."]}}